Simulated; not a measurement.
{"formula": "Ba2NpN3", "space_group": "Cmme", "property": "magnetic ground state among collinear orders", "method": {"name": "r²SCAN", "program": "dft", "known_error": "On compounds of Ce, Yb and the actinides in our tests, it told rightly whether a magnet has a net moment or is an antiferromagnet in 29 of 41, and gave moments to 30 of 43 that have no magnetic order."}, "notes": ["The moments are spins alone, and a site's is that within a sphere whose radius is about 0.4 of its atom's shortest bond.", "A label such as N2 counts that element's sites, in the structure's order.", "The values with spin–orbit coupling rest on a further run, with no atom moved and the spins started along c. All the others leave it out. A small change in an actinide's spin doesn't show that the coupling matters little.", "A partly filled 5f shell has several states in r²SCAN, and a calculation can end in one that is up to 0.1 eV per atom above the lowest, with another gap and another ranking of the magnetic orders.", "The moments on neptunium are the spins alone, without the orbital moment, which opposes the spin and is usually as large or larger. The real moments on neptunium, and their order, may be quite different, or they may vanish.", "r²SCAN puts the filled 5f levels of neptunium too high and the empty ones too low, so the real gap may be much wider than r²SCAN's.", "The ground state's two gaps alone don't show whether spin–orbit coupling has inverted the bands.", "With spin–orbit coupling a gap in r²SCAN is usually too narrow, unless the bands are inverted, so it needn't be nearer the real one than the gap without."], "caution": "Some of these results are doubtful; see the notes after them.", "structure": {"cell": {"a": 6.113, "b": 13.705, "c": 5.962}, "sites": [["Ba", "8m", 0, 0.0986, 0.2364], ["Np", "4g", 0, 0.25, 0.7469], ["N", "4e", 0.25, 0.25, 0], ["N", "8m", 0, 0.1072, 0.7303]], "relaxed_in": "r²SCAN", "starting_structure": "a calculated one from the Alexandria database"}, "values": {"magnetic_order": "antiferromagnetic", "kind_of_order_is_decided_in_this_method": true, "net_moment_μB_per_formula_unit": 0.0, "site_moments_μB": {"Np": [1.35, -1.35], "N2": [0.08, -0.08]}, "with_spin_orbit": {"sizes_of_spin_moments_μB": {"Np": 1.26}}, "without_it_on_the_same_k_points": {"sizes_of_spin_moments_μB": {"Np": 1.35}}, "list_of_orders": [{"order": "the ground state's order (spins opposed in none of the Np–Np pairs at 4.24 Å, all at 4.29 Å, all at 5.96 Å, none at 7.46 Å and all at 7.49 Å)", "energy_meV_per_magnetic_atom": -4.8}, {"order": "spins opposed in none of the Np–Np pairs at 4.24 Å, all at 4.29 Å, all at 5.96 Å, all at 7.46 Å and none at 7.49 Å", "energy_meV_per_magnetic_atom": -3.4}, {"order": "parallel spins", "energy_meV_per_magnetic_atom": 0}, {"order": "spins opposed in none of the Np–Np pairs at 4.24 Å, none at 4.29 Å, none at 5.96 Å, all at 7.46 Å and all at 7.49 Å", "energy_meV_per_magnetic_atom": 0.6}]}, "ground_state": {"method": "r²SCAN", "program": "dft", "energy_above_hull_meV_per_atom": 11}, "notes_on_the_results": {"notes": ["By their coarse meshes of k-points, the list's energies can be several meV off.", "The crystal lies 11 meV per atom above another structure of this formula, one built by analogy with a form of Ba₂PuN₃, in space group Cmcm.", "Spins are parallel out to 4.24 Å, and opposed in all of the Np–Np pairs at 4.29 Å and in all at 5.96 Å. The spins form (001) layers 3.0 Å apart, two up and two down. The pairs that N bridges at over 140° are Np–N–Np at 4.29 Å (180°), all opposed.", "This is the lowest state found from 11 collinear starts. The list's distances and energies, per Np, are from rougher runs with fewer k-points, on the structure relaxed from parallel spins. With the full k-points, and relaxed only where that promised a gain, this state lies 4.8 meV per Np below parallel spins. Relaxing this order promised next to no gain, so its structure is the one to which the parallel start relaxed. The list leaves out further states, from +79 up."]}}